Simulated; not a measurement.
{"conductor": "Al3Ir (space group P6_3/mmc)", "space_group": "P6_3/mmc (194)", "shape": "a free-standing wire along [10-10]", "atoms_in_the_bare_cut's_repeat": "Al9Ir3", "nominal_diameter_nm_at_r²SCAN's_lattice": 0.56, "series": ["The wires of Al3Ir (space group P6_3/mmc) along [10-10]"], "about": "The ballistic conductance counts the channels that are open along the current, with the atoms at rest. It's the most that this perfect periodic structure could pass, with ideal contacts, and isn't a resistivity: a real line conducts far less once it's longer than a mean free path, and roughness can scatter its surface's states most.", "method": "Plane-wave PAW DFT in VASP, in r²SCAN, PBEsol, RPBE and PBEsol+SOC, at 450 eV, with the datasets Al and Ir, about 11 Å of vacuum and no dipole correction. The structure is r²SCAN's, and in PBEsol and RPBE it's scaled evenly to that method's own bulk volume, without being relaxed again. PBEsol+SOC adds spin–orbit coupling to PBEsol's converged potential, without further self-consistency. The self-consistent run, which gives the work function, has a Gaussian smearing of 0.06 eV, and k-points that span 60 Å or more. In its fixed potential we took the bands and their slopes at 36 k-points in r²SCAN, on a mesh that is 4 times as fine near the Fermi level. Our own script then continued each level linearly across its cell of that mesh, found the chemical potential at 300 K, and averaged the number of open channels over the electrons' energies. The bulk's values are calculated likewise, along the same direction. The nominal diameter and cross-section are those of a cylinder that holds the conductor's atoms at the bulk's mean volume for an atom. The excess energy is at 0 K, over as much of the bulk crystal as its atoms make. 1 fΩ m² is 10⁻¹⁵ Ω m², and one quantum is 77.5 µS.", "structure_found_by": "Of the round cuts of about this diameter through the crystal, we took the one that breaks the fewest bonds for its girth and keeps near the formula, by a count of bonds and not by DFT. It keeps r²SCAN's bulk lattice along its axis, in the shortest repeat. PBEsol relaxed all its atoms, both as cut and from a shaken start with no symmetry. The shaken one ended 1.487 eV lower, and r²SCAN then relaxed that. Longer repeats and other packings weren't searched, so it needn't be the lowest form, and a real wire might reconstruct or break up. r²SCAN's relaxation has 0.1 eV of smearing, and k-points that span 80 Å or more. With those it also tried a start with parallel moments and one with mixed signs. No moment of 0.1 μB stayed that lowers the cell by 3 meV, so the final runs start with no spin. r²SCAN was also searched again with its final run's settings, from parallel and mixed moments, and the lowest settled state is taken if it's over 3 meV lower, in that method alone and with no further relaxation.", "tests": "Our sums gave free electrons' exact conductance within 1% in one, two and three dimensions, but they can miscount at a node or a small gap, usually upwards, unless the mesh there is very fine. Several metals' bulk conductances are within about 1% of those that a second code, our DFT code, gave by another method, and CoSi's and CuAl2's within 3%. A finer mesh moved most tested bulks' by at most about 1%. In six wires, of Cu, Ru, Mo, NiAl, CoSi and NbAs, a cutoff of 600 eV, 5 Å more vacuum or denser k-points in the self-consistent run moved r²SCAN's conductance by at most 1.3%, its excess energy by 0.2% and its work function by 0.09 eV (2%). Two other settings matter more. ", "lab_check": "The conductance hasn't been checked against measurements. The work functions missed our check, on 24 clean faces of ten elements, in films of 1.5 nm or more, against Derry, Kern and Worth's recommended values (as arXiv:1902.07811 quotes them). On average r²SCAN's were 0.28 eV (5.9%) off, PBEsol's 0.20 eV (4.2%) and RPBE's 0.41 eV (8.7%), mostly too low, where our mark was 5%. Their changes between faces were 38 to 43% off, against a mark of 35%, though about 89% had the right sign.", "doubts": ["Some of these results are doubtful; see the notes after them."], "results": {"r²SCAN": {"ballistic_conductance_along": {"[10-10]": {"in_quanta_of_2e2_over_h": 0.142, "per_area_of_the_cross_section_per_fOhm_m2": 0.0443, "the_bulk's_per_fOhm_m2": 0.234, "over_the_bulk's": 0.189, "quanta_with_the_chemical_potential_shifted_by_eV": {"-0.2": 0.997, "-0.1": 0.86, "+0.1": 0.692, "+0.2": 0.453}, "conductivity_over_the_bulk's_if_all_states_had_one_lifetime": 0.0362}}, "gap_eV": 0.14, "density_of_states_at_the_chemical_potential_per_eV_and_atom_of_the_conductor": 0.213, "the_bulk's_density_of_states": 0.224, "work_function_eV": 4.21, "excess_energy_eV_per_atom": 1.245, "excess_energy_per_nominal_surface_J_m2": 1.83}, "PBEsol": {"lengths_scaled_by": 0.9998, "ballistic_conductance_along": {"[10-10]": {"in_quanta_of_2e2_over_h": 0.23, "per_area_of_the_cross_section_per_fOhm_m2": 0.072, "the_bulk's_per_fOhm_m2": 0.264, "over_the_bulk's": 0.272, "quanta_with_the_chemical_potential_shifted_by_eV": {"-0.2": 0.997, "-0.1": 0.933, "+0.1": 0.787, "+0.2": 0.628}, "conductivity_over_the_bulk's_if_all_states_had_one_lifetime": 0.0493}}, "gap_eV": 0.12, "density_of_states_at_the_chemical_potential_per_eV_and_atom_of_the_conductor": 0.31, "the_bulk's_density_of_states": 0.249, "work_function_eV": 4.18, "excess_energy_eV_per_atom": 1.262, "excess_energy_per_nominal_surface_J_m2": 1.86}, "RPBE": {"lengths_scaled_by": 1.0118, "ballistic_conductance_along": {"[10-10]": {"in_quanta_of_2e2_over_h": 0.186, "per_area_of_the_cross_section_per_fOhm_m2": 0.0568, "the_bulk's_per_fOhm_m2": 0.255, "over_the_bulk's": 0.223, "quanta_with_the_chemical_potential_shifted_by_eV": {"-0.2": 0.997, "-0.1": 0.887, "+0.1": 0.789, "+0.2": 0.645}, "conductivity_over_the_bulk's_if_all_states_had_one_lifetime": 0.0389}}, "gap_eV": 0.13, "density_of_states_at_the_chemical_potential_per_eV_and_atom_of_the_conductor": 0.237, "the_bulk's_density_of_states": 0.251, "work_function_eV": 4.08, "excess_energy_eV_per_atom": 1.032, "excess_energy_per_nominal_surface_J_m2": 1.49}, "PBEsol+SOC": {"lengths_scaled_by": 0.9998, "ballistic_conductance_along": {"[10-10]": {"in_quanta_of_2e2_over_h": 0.387, "per_area_of_the_cross_section_per_fOhm_m2": 0.121, "the_bulk's_per_fOhm_m2": 0.261, "over_the_bulk's": 0.464, "quanta_with_the_chemical_potential_shifted_by_eV": {"-0.2": 1.0, "-0.1": 0.941, "+0.1": 0.882, "+0.2": 0.524}, "conductivity_over_the_bulk's_if_all_states_had_one_lifetime": 0.0964}}, "gap_eV": 0.07, "density_of_states_at_the_chemical_potential_per_eV_and_atom_of_the_conductor": 0.39, "the_bulk's_density_of_states": 0.254}}, "agreement_on_the_conductance_per_area": {"[10-10]": {"range_across_methods_as_percent_of_their_mean": 104, "it_is": "below the bulk's in every method"}}, "inside_the_wire": {"about": "In r²SCAN.", "a_bond_joins_atoms_of_the_ideal_cut_within_A": 3.06, "percent_of_the_bulk's_bonds_lost": 40, "mean_change_in_a_bond's_length_percent": 1.0, "widest_distance_across_between_nuclei_A": 4.8, "percent_of_atoms_that_lost_a_bond": 92}, "structure_in_r²SCAN": {"repeat_A": [[7.3947, 0.0, 0.0]], "currents'_directions": {"[10-10]": [1.0, 0.0, 0.0]}, "atoms_A": [["Al", -0.455, 3.993, 7.747], ["Ir", 5.078, 4.005, 6.203], ["Al", 1.933, 3.986, 8.715], ["Al", 2.102, 4.007, 5.847], ["Ir", 1.079, 5.84, 7.393], ["Al", 3.561, 5.755, 7.18], ["Al", 3.562, 2.241, 7.155], ["Ir", 1.08, 2.152, 7.365], ["Al", 6.013, 6.419, 7.356], ["Al", 7.206, 5.27, 5.307], ["Al", 6.014, 1.572, 7.321], ["Al", 7.206, 2.754, 5.289]]}, "notes_on_the_results": {"doubts": ["An atom moved by 1.4 Å from the ideal cut, so this has partly rebuilt itself, and may no longer have the named faces or the crystal's packing.", "In r²SCAN, PBEsol, RPBE and PBEsol+SOC it has a gap, so only thermal carriers conduct, and their number is very unsure, as these functionals usually underestimate gaps. The work function is then counted from within that gap."]}, "run_times": ["r²SCAN relaxation of a bulk crystal, in VASP, 2 runs (8 atoms): 83 to 162 s each on 16 vCPUs (AMD EPYC, Intel Xeon).", "r²SCAN bands of a bulk crystal, in VASP (8 atoms): 291 s on 32 vCPUs (AMD EPYC).", "PBEsol relaxation of a bulk crystal, in VASP, 2 runs (8 atoms): 23 to 60 s each on 16 vCPUs (AMD EPYC, Intel Xeon).", "PBEsol bands of a bulk crystal, in VASP (8 atoms): 120 s on 32 vCPUs (Intel Xeon).", "RPBE relaxation of a bulk crystal, in VASP, 2 runs (8 atoms): 17 to 88 s each on 16 vCPUs (AMD EPYC).", "RPBE bands of a bulk crystal, in VASP (8 atoms): 118 s on 32 vCPUs (AMD EPYC).", "PBEsol bands with spin–orbit coupling of a bulk crystal, in VASP (8 atoms): 582 s on 32 vCPUs (Intel Xeon).", "PBEsol relaxation of a wire, in VASP, which ended unfinished (12 atoms): 153 s on 32 vCPUs (AMD EPYC).", "PBEsol relaxation of a wire, in VASP, 2 runs (12 atoms): 105 to 151 s each on 32 vCPUs (AMD EPYC).", "r²SCAN relaxation of a wire, in VASP (12 atoms): 215 s on 32 vCPUs (AMD EPYC).", "r²SCAN single point of a wire, in VASP, 4 runs (12 atoms): 183 to 378 s each on 32 vCPUs (AMD EPYC, Intel Xeon).", "r²SCAN bands of a wire, in VASP (12 atoms): 337 s on 32 vCPUs (AMD EPYC).", "r²SCAN single point of a bulk crystal, in VASP (8 atoms): 354 s on 16 vCPUs (AMD EPYC).", "PBEsol bands of a wire, in VASP (12 atoms): 158 s on 32 vCPUs (AMD EPYC).", "PBEsol single point of a bulk crystal, in VASP (8 atoms): 90 s on 16 vCPUs (Intel Xeon).", "RPBE bands of a wire, in VASP (12 atoms): 159 s on 32 vCPUs (Intel Xeon).", "RPBE single point of a bulk crystal, in VASP (8 atoms): 86 s on 16 vCPUs (Intel Xeon).", "PBEsol bands with spin–orbit coupling of a wire, in VASP (12 atoms): 502 s on 32 vCPUs (AMD EPYC)."]}